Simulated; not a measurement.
{"formula": "RuPtGa2", "space_group": "P4/mmm", "property": "optical response and colour of a metal", "method": {"name": "r²SCAN", "program": "dft", "known_error": "In our tests on 21 metals, its reflectance near 633 nm missed the measured one by 4 percentage points in the median, but by 19 to 28 in copper, TiN and AuAl₂, and in an earlier test by 38 in VN."}, "notes": ["The spectrum is that of independent particles, without local fields or spin–orbit coupling. The free electrons' damping isn't calculated, but taken as 0.1 eV. The transitions between bands are smeared by 0.1 eV, and their lifetimes, which would smooth peaks and dips, are left out.", "A reflectance is a flat surface's at normal incidence, and the colour is that of its mirror reflection in daylight. They and ε are means over polarisations. The film is free-standing and has that mean ε, and the sunlight is AM1.5G. The sphere is far smaller than the wavelength, and a value for a range is a mean over photon energy.", "The lowest plasmon is taken as the first energy at which ε₁ rises through zero with an ε₂ under 2, or under 5 if that zero is sharp. The strongest peak of energy loss can lie far higher. Over 8 eV ε₁ often grazes zero, so the plasmon can be many eV wide, and another zero could have counted. Its energy hasn't been tested against measurement."], "caution": "The crystal's structure or ground state is in some doubt; see the notes after the results.", "values": {"unscreened_plasma_energy_of_free_electrons_eV": 5.58, "least_unscreened_plasma_energy_over_polarisations_eV": 4.89, "polarisation_of_plasmon_and_onset": "across c", "lowest_plasmon_eV": 19.95, "interband_onset_eV": null, "reflectance_percent": {"450 nm": 44, "550 nm": 47, "633 nm": 51, "650 nm": 51}, "permittivity_at_633_nm": {"ε1": -0.19, "ε2": 16}, "interband_ε2": {"0.5 eV": 21, "0.75 eV": 14, "1 eV": 19, "1.25 eV": 19, "1.5 eV": 20, "2 eV": 16, "3 eV": 13, "5 eV": 8.3}, "plasmonic_quality_−ε1/ε2_at_633_nm": 0.01, "colour_CIELAB": {"L*": 74, "a*": 4, "b*": 3, "C*": 5}, "sunlight_absorbed_by_an_opaque_piece_percent": 45, "daylight_through_a_10_nm_film_percent": 31, "width_of_hyperbolic_range_eV": 0.0, "absorption_of_a_small_sphere_in_water_um2_per_um3": {"400 to 700 nm": 16, "700 to 1350 nm": 6.7}, "mean_interband_ε2_from_800_to_2500_nm": 18}, "structure": {"cell": {"a": 3.077, "c": 5.929}, "sites": [["Ru", "1a", 0, 0, 0], ["Pt", "1b", 0, 0, 0.5], ["Ga", "2h", 0.5, 0.5, 0.2355]], "relaxed_in": "r²SCAN", "starting_structure": "a calculated one from the Alexandria database"}, "ground_state": {"method": "r²SCAN", "program": "dft", "energy_above_hull_meV_per_atom": 49, "magnetic_order": "none"}, "notes_on_the_results": {"notes": ["The free electrons' plasma energy is 5.58 eV (5.9 across c and 4.9 along c). The plasmon is given for light polarised across c, where the crystal conducts best. That polarisation's ε₁ first rises through zero at 2.45 eV, but with an ε₂ of 13 that is too damped to count as a plasmon. The lowest zero that is sharp, or has little loss, is the plasmon at 19.95 eV.", "Up to 8 eV, the mean ε₂ of the transitions between bands has local peaks of 20 at 1.5 eV and 12 at 7.1 eV. For light polarised across c, the ε₂ of the transitions between bands is already over 1 at 0.3 eV, the lowest energy that is looked at, so no onset is given. A clear window, in which it stays under 1 just above the plasmon, is looked for only where the plasmon lies under 5 eV.", "At 633 nm, by axis, ε is −1.2 + 18i across c and 1.9 + 14i along c. Depending on the polarisation, it reflects 53% across c and 46% along c, a contrast of 7 points.", "The absorption of a small sphere of it in water has no strong, clear peak between 0.5 and 5 eV, but rises to 43 μm² per μm³ by 5 eV. The sphere's plasmon needs ε₁ near −3.5 and a small ε₂.", "From 1.37 eV to 2.45 eV, ε₁ is negative for one polarisation and positive for another, and that is the widest of several such stretches. But to count as hyperbolic it has to be larger in size than ε₂ in both, and no such range is 0.05 eV wide. Within that stretch it comes nearest at 1.68 eV, where ε is −2.5 + 21i across c and 3.5 + 18i along c.", "The remaining notes are on the crystal's structure and ground state.", "Another structure of this formula, one from Alexandria in space group P4/mmm too but with its atoms arranged differently, lies 19 meV per atom below the crystal."]}, "run_times": {"this_property": ["r²SCAN single point with independent-particle optics (4 atoms, 980 k-points, 245-point k-mesh for the optics, 60 bands, k·p interpolation between the k-points): 51 s on 4 vCPUs (Intel Xeon)."]}}